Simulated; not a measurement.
{"formula": "V4Rh3Pt2", "space_group": "C2/m", "property": "orbital make-up of the electronic states", "method": {"name": "r²SCAN, with Löwdin's projections of the states", "program": "our DFT code", "known_error": "In our tests on 61 crystals, our DFT code and VASP agreed within 0.05 eV on a centre and 1 point on a share nine times in ten, but another choice of orbitals often changes a share by 10 to 60% of itself, and typically moves a centre by 0.1 eV, or by 0.3 for an early metal's d and 0.7 for a metal's p."}, "notes": ["Our DFT code projects the states on free atoms' orbitals, made orthogonal by Löwdin's method, and our own script averages over energy, so counts and shares are approximate.", "A shell's centre is the mean energy of the middle 80% of its filled states, over all its element's atoms, and its marks are the means around their 10% and 90% points. Its count includes its share of the bonds, so a formally empty shell has one too.", "Energies are from the Fermi level, and states are counted down to −12 eV, or −17 for V 3d. A shell may have gaps between its marks, so its centre is a mean and needn't be a level. Weight in a distant band can pull a mark far out, and the centre too.", "Densities of states are of both spins, and are converged to about 5%, except beside narrow peaks and in dips. Those at the Fermi level are averaged over about 0.1 eV, so beside a steep edge they take in its tail.", "The rest of the states lies in shells that aren't named, such as most elements' outer s, or in no orbital, as between the atoms. Most metals' empty p shells aren't projected on, so their neighbours' counts and shares take in part of that weight.", "These states are calculated without spin–orbit coupling, which would split Pt 5d.", "The remaining notes are on the crystal's structure and ground state.", "r²SCAN can give a metal moments that are too large, or that the real one lacks, and can choose the wrong order."], "caution": "The crystal's structure or ground state is in some doubt; see the notes after the results.", "structure": {"cell": {"a": 8.442, "b": 3.853, "c": 8.037, "beta": 106.72}, "sites": [["V", "4i", 0.0128, 0, 0.3433], ["V", "4i", 0.3343, 0, 0.1102], ["Rh", "2a", 0, 0, 0], ["Rh", "4i", 0.336, 0, 0.4373], ["Pt", "4i", 0.3326, 0, 0.7822]], "relaxed_in": "r²SCAN", "starting_structure": "a calculated one from the Alexandria database"}, "values": {"filled_shells": {"V 3d": {"electrons_per_atom": 3.8, "centre_eV": -2.04, "lower_mark_eV": -5.1, "upper_mark_eV": -0.3}, "Rh 4d": {"electrons_per_atom": 8.3, "centre_eV": -3.08, "lower_mark_eV": -5.4, "upper_mark_eV": -1.1}, "Pt 5d": {"electrons_per_atom": 8.8, "centre_eV": -4.29, "lower_mark_eV": -5.7, "upper_mark_eV": -1.7}}, "states_at_the_fermi_level_per_eV_per_atom": 0.78, "mean_states_per_eV_per_atom_in_ranges_from_the_fermi_level": {"−1.5 to 0 eV": 1.04, "−0.3 to 0 eV": 0.85, "0 to 0.3 eV": 0.86, "0 to 1.5 eV": 1.12}, "shares_at_the_fermi_level_percent": {"V 3d": 61, "Rh 4d": 19, "Pt 5d": 8, "the rest": 11}, "states_at_the_fermi_level_per_eV_per_atom_of_its_element": {"V 3d": 1.07, "Rh 4d": 0.45, "Pt 5d": 0.28}}, "ground_state": {"method": "r²SCAN", "program": "our DFT code", "energy_above_hull_meV_per_atom": 57, "magnetic_order": "antiferromagnetic"}, "notes_on_the_results": {"notes": ["Within 1.5 eV of the Fermi level the density of states, per eV and atom and averaged over about 0.1 eV, is highest (1.53) at +1.10 eV. Within 1.5 eV of the Fermi level it is lowest (0.78) at the Fermi level.", "The remaining notes are on the crystal's structure and ground state.", "In its magnetic order, a distortion strains the crystal by up to 0.2% and shifts atoms by up to 0.03 Å, which is averaged out in the structure that is given."]}, "run_times": {"this_property": ["Our DFT code, r²SCAN single point with density of states (18 atoms, 240 k-points, 1,350-point k-mesh for the density of states, spin-polarised): 4.1 min on 16 vCPUs (AMD EPYC)."]}}